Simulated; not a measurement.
{"title": "HF breaking the Si–O back bond of (*O)₂SiF₂, on bare α-quartz SiO₂(0001), closed by siloxane bridges (after 2 HF)", "sort": "cleavage of a back bond", "process": "chemical etching, by neutral molecules or atoms in a vacuum, with no ions, light or solvent", "equation": "(*O)₂SiF₂ + HF(g) → (*O)SiF₃ + *OH", "notation": "A star marks an atom that is bound to the rest of the solid, a dot a dangling bond, and (g) one molecule or atom in the gas.", "surface": "bare α-quartz SiO₂(0001), closed by siloxane bridges. The surface had already been through (*O)₄Si + HF(g) → (*O)₃SiF + *OH. Then came (*O)₃SiF + HF(g) → (*O)₂SiF₂ + *OH. Each earlier step gave the lowest such product that a search found, whatever its barrier.", "molecules": ["HF, hydrogen fluoride"], "series": [{"series": "A molecule breaks one of a surface atom's bonds (the proton's relay: none; the surface: bare α-quartz SiO₂(0001), closed by siloxane bridges; the site: 1; the bond: to *O (a back bond); the atom's end groups: F₂; the atom's bonds to the solid: 2; the earlier steps: 2 × HF)", "what_changes": "the etchant", "here": "HF"}, {"series": "A molecule breaks one of a surface atom's bonds (the etchant: HF; the surface: bare α-quartz SiO₂(0001), closed by siloxane bridges; the site: 1; the bond: to *O (a back bond); the atom's end groups: F₂; the atom's bonds to the solid: 2; the earlier steps: 2 × HF)", "what_changes": "the proton's relay", "here": "none"}, {"series": "A molecule breaks one of a surface atom's bonds (the etchant: HF; the proton's relay: none; the surface: bare α-quartz SiO₂(0001), closed by siloxane bridges; the site: 1; the atom's end groups at first: none; the kind of bond: one to the solid; the earlier steps' gas: HF)", "what_changes": "the number of earlier steps on that atom", "here": "2, (*O)₂SiF₂, bond to *O (a back bond)"}], "method": {"slab": "The slab was cut from the bulk crystal, with five planes of Si. Its lowest layers are held at the bulk's places, and their cut bonds are capped with OH. Its top was annealed with the learned potential PET-MAD-S 1.6, and r²SCAN+rVV10 then chose among several forms. For this record DFT relaxed all but the 56 held atoms of the slab's 130 (Si₃₅H₁₆O₇₇F₂), in a periodic cell of 12.88 by 12.88 Å at 120° (1.44 nm²) that is 25 Å high. The cell's sides and the held atoms' places were set beforehand, with our DFT code, another plane-wave PAW code.", "dft": "Plane-wave PAW DFT in VASP 6.6.1, with a cutoff of 500 eV, the Γ point alone, Gaussian smearing of 0.01 eV and a dipole correction. Each gas is one molecule in a box, at the same cutoff. The PAW datasets are VASP's F_GW_new, H_GW, O_GW_new and Si, whose projectors are applied in real space on slabs. Structures were converged on r²SCAN+rVV10's own forces, to 0.03 eV/Å unless a doubt says otherwise, by our optimiser, in which a learned potential only chooses the next point. Each energy is then a single point from a fresh start, with its total moment held at a whole number. Where a closed shell on a slab had orbitals that polarise easily, or a narrow gap, a start with opposed moments was tried too, and a triplet if that won, if the gap was narrow or, in r²SCAN+rVV10, if one atom had filled and empty levels close together. A molecule with a small gap was tried at other total moments. Other methods began from r²SCAN+rVV10's moments, and on a slab kept an open shell's total. The lowest state is given, and that search can miss a lower one. The values in HSE06-D3(BJ), rev-vdW-DF2 and RPBE are such single points on r²SCAN+rVV10's structures, and not those methods' own minima or saddles. RPBE has no dispersion term, so can put a state that dispersion binds, as it does a large adsorbed molecule, far too high. Short launches in RPBE start each run, seed its spins, and print the charges of r²SCAN+rVV10's orbitals, which they then hold still. Their energies and forces, of which VASP can warn, aren't used. HSE06's exact exchange is on VASP's coarser grid (PRECFOCK = Fast), which by an estimate puts about 1% of such cases off by 0.02 to 0.05 eV, or over 10% of a small value.", "search": "Paths were searched with the potential PET-MAD (PET-MAD-S 1.6, learned from r²SCAN without spin), with D3(BJ) added. From 2 choices of reacting atoms it relaxed 98 poses with the bonds half made, tried to climb from 4 of them to saddles, and drove the bonds from 10 other starts, and found 14 paths, repeats included. 4 of the lowest paths were then tried in DFT. The record gives one that runs downhill from the gas if there is one, and otherwise the lowest, preferring those without side reactions. Each saddle has a negative curvature in DFT, and was followed down on both sides. A lower path, or another reaction altogether, may exist. Any barrier between the gas and the path's start wasn't searched for in DFT. Beside those counts, a second search from 24 new starts, with another learned potential, offered DFT two further paths. The path that is given came from it. The lowest product was also sought by a second search, from new starts.", "clusters": "A value “on a cluster” is the slab's in HSE06-D3(BJ), plus the named method's less HSE06-D3(BJ)'s on H9F3O3Si3, which is cut from each structure around the reacting atoms, with H on its 7 cut bonds. A gas is its own cluster. Those runs are PySCF's, all-electron and scalar-relativistic (X2C), with density fitting and no counterpoise correction. The functionals are in x2c-TZVPPall with added diffuse functions, and the VV10 and rVV10 terms are evaluated on densities that were converged without them. CCSD(T) is on restricted Hartree–Fock orbitals in x2c-TZVPPall, with a frozen core, and without the empty natural orbitals that MP2 and HSE06 hardly fill. MP2 adds those orbitals and the step to x2c-QZVPPall with diffuse functions, without extrapolating. Whatever the cluster leaves out, such as most of a molecule's binding by dispersion, stays the hybrid's. As a test of the cut, the change from r²SCAN+rVV10 to HSE06-D3(BJ) in the barrier differs by 0.00 eV between cluster and slab, or 0% of that value. In six steps of deposition, ωB97M-V's values on a cluster lay a mean 0.07 eV (6%) from its values on the whole slab in our DFT code, mostly binding more, and 0.19 eV (25%) for one adsorption.", "zero_point_terms": "They are harmonic, from the vibrations of 8 atoms at and around the reacting bonds, with all the others held. DFT's are from central differences of 0.03 Å, which soften the turning of an X–H, so that a free H₂'s or HF's reads up to about 200i cm⁻¹. "}, "known_errors": ["Where 17 saddles from the same search were set against experiments, mostly for small molecules on silicon and metals, r²SCAN+rVV10's energy from the gas was off by 0.38 eV on average (70% of their mean size), and too low in 16. Against seven measured activation energies of eliminations from silanes, halodisilanes and germanes in the gas, r²SCAN+rVV10 with zero-point terms was off by 0.18 eV on average (8%), and missed our mark on the changes between like reactions (0.28 eV off, or about 100% of their mean size). On those molecules ωB97M-V (7%) and CCSD(T) (5%) met our marks. The highest step of one atom's removal didn't predict the measured activation energies of eight whole etches of Si and SiO₂, and missed our mark. Three of those, all by halogens or their atoms, had a stage for which no path to a stable product was found, and the other five were off by 0.8 eV on average (about 80%). These checks, and any counts of repeated searches, are from calculations in our DFT code, another code. The quickest 26 of 28 steps that were searched afresh in both codes had the same sort of outcome, though in one a search found only a part of the path. Their r²SCAN+rVV10 barriers and other energies differed by a mean 0.018 eV (under 2%), and by at most 0.05 eV but for two reaction energies (0.13 and 0.28 eV), whose searches probably found different products. The other 2 weren't compared.", "In a random 44 steps with a whole barrier, a harder search from another seed moved that by a mean 0.04 eV (3%), and lowered no highest saddle by over 0.05 eV, but in two it found only a barrier 0.3 or 0.5 eV (5 or 48%) higher. Of eight with a partial or stray path, it lowered one by 1.05 eV (75% of those barriers' mean). Of 11 with no barrier, it gave a saddle in one. ", "Energies are electronic ones, extrapolated to no smearing, with no zero-point, thermal or entropy terms and no spin–orbit coupling. They hold for this slab and coverage, and the slab's size wasn't varied for this case.", "A surface that earlier steps prepared may not be in its lowest form. "], "reacting_bonds": {"mechanism_searched": "The reacting Si atom gains F, and the O atom from which it parts gains H.", "site_and_mechanism": "directly", "bonds_to_form": ["Si64–F131", "O83–H132"], "bonds_to_break": ["F131–H132", "Si64–O83"]}, "outcome": "One saddle was found on the path.", "values": [{"quantity": "barrier", "definition": "The energy of the saddle less that of the path's start.", "eV": {"r²SCAN+rVV10": 0.79, "CCSD(T) on a cluster": 1.03, "HSE06-D3(BJ)": 0.93, "rev-vdW-DF2": 0.79, "RPBE": 1.15, "ωB97M-V on a cluster": 0.91}, "agreement": "The slab's 3 methods with dispersion span 0.14 eV, or 18% of r²SCAN+rVV10's value.", "zero_point_term_to_add_eV": {"r²SCAN+rVV10": -0.05}}, {"quantity": "saddle's energy from the gas", "definition": "The energy of the saddle less that of the reactants apart. It's negative where the saddle lies below the gas's level.", "eV": {"r²SCAN+rVV10": 0.51, "CCSD(T) on a cluster": 0.82, "HSE06-D3(BJ)": 0.7, "rev-vdW-DF2": 0.56, "RPBE": 1.14, "ωB97M-V on a cluster": 0.68}, "agreement": "The slab's 3 methods with dispersion agree on the sign, and span 0.19 eV, or 37% of r²SCAN+rVV10's value. RPBE, without dispersion, has the same sign as r²SCAN+rVV10.", "zero_point_term_to_add_eV": {"r²SCAN+rVV10": 0.01}}, {"quantity": "reverse barrier", "definition": "The energy of the saddle less that of the path's end.", "eV": {"r²SCAN+rVV10": 0.92, "CCSD(T) on a cluster": 1.06, "HSE06-D3(BJ)": 0.94, "rev-vdW-DF2": 0.87, "RPBE": 1.22, "ωB97M-V on a cluster": 0.93}, "agreement": "The slab's 3 methods with dispersion span 0.07 eV, or 8% of r²SCAN+rVV10's value.", "zero_point_term_to_add_eV": {"r²SCAN+rVV10": -0.08}}, {"quantity": "adsorption energy", "definition": "The energy of the path's start less that of the reactants apart. It's negative where the gas binds, before it reacts. Only places near the reacting sites were searched.", "eV": {"r²SCAN+rVV10": -0.28, "CCSD(T) on a cluster": -0.21, "HSE06-D3(BJ)": -0.23, "rev-vdW-DF2": -0.23, "RPBE": -0.01, "ωB97M-V on a cluster": -0.23}, "agreement": "The slab's 3 methods with dispersion agree on the sign, and span 0.05 eV, or 18% of r²SCAN+rVV10's value.", "zero_point_term_to_add_eV": {"r²SCAN+rVV10": 0.06}}, {"quantity": "reaction energy", "definition": "The energy of the path's end less that of the reactants apart. It's negative where the step releases energy. The product is the minimum in which this path ends, and may not be the lowest.", "eV": {"r²SCAN+rVV10": -0.41, "CCSD(T) on a cluster": -0.24, "HSE06-D3(BJ)": -0.24, "rev-vdW-DF2": -0.31, "RPBE": -0.07, "ωB97M-V on a cluster": -0.26}, "agreement": "The slab's 3 methods with dispersion agree on the sign, and span 0.17 eV, or 41% of r²SCAN+rVV10's value. RPBE, without dispersion, has the same sign as r²SCAN+rVV10.", "zero_point_term_to_add_eV": {"r²SCAN+rVV10": 0.09}}, {"quantity": "reaction energy to the lowest product found", "definition": "The same equation's energy, to the lowest product of a separate search over sites and conformers, which a learned potential proposed and DFT relaxed. No path to that product was calculated. This case's series take this value. Its route or site: directly. In it Si64 is bonded to F129, F127, F131 and O83; O120 is bonded to H132 and Si85; F131 is bonded to Si64; H132 is bonded to O120.", "eV": {"r²SCAN+rVV10": -0.61, "HSE06-D3(BJ)": -0.5, "rev-vdW-DF2": -0.55, "RPBE": -0.4}, "agreement": "The slab's 3 methods with dispersion agree on the sign, and span 0.11 eV, or 18% of r²SCAN+rVV10's value. RPBE, without dispersion, has the same sign as r²SCAN+rVV10."}], "rate_constants": {"about": "log₁₀ of rates in s⁻¹ over one saddle at one site, by harmonic transition-state theory. Each takes its method's energies, and r²SCAN+rVV10's quantum vibrations of the atoms that the zero-point terms cover, with those under 50 cm⁻¹ raised to that. The spread is that of the methods with dispersion. It isn't the whole error, since tunnelling, other paths, anharmonic motion and the other atoms' entropy are left out. None is given where a barrier is too low for the theory, or from a molecule that the method binds by under 3kT. They haven't been checked against measurements, and aren't rates of growth or etching.", "tables": [{"of": "From the gas over the saddle. It's for a free site and an ideal gas at 1 Torr, and holds while adsorbed molecules mostly desorb again. None is given where they would mostly fill the site. ", "rates": [{"celsius": 25, "log10_per_second": {"r²SCAN+rVV10": -6.4, "CCSD(T) on a cluster": -11.7, "HSE06-D3(BJ)": -9.6, "rev-vdW-DF2": -7.2, "RPBE": -17.1, "ωB97M-V on a cluster": -9.2}, "spread_in_decades": 5.3}, {"celsius": 250, "log10_per_second": {"r²SCAN+rVV10": -2.9, "CCSD(T) on a cluster": -6.0, "HSE06-D3(BJ)": -4.8, "rev-vdW-DF2": -3.4, "RPBE": -9.1, "ωB97M-V on a cluster": -4.6}, "spread_in_decades": 3.1}, {"celsius": 600, "log10_per_second": {"r²SCAN+rVV10": -1.0, "CCSD(T) on a cluster": -2.8, "HSE06-D3(BJ)": -2.1, "rev-vdW-DF2": -1.3, "RPBE": -4.7, "ωB97M-V on a cluster": -2.0}, "spread_in_decades": 1.8}]}, {"of": "From the path's start over the saddle. The molecule can desorb instead, so this doesn't rank gases by how readily they react. ", "rates": [{"celsius": 25, "log10_per_second": {"r²SCAN+rVV10": -1.2, "CCSD(T) on a cluster": -5.3, "HSE06-D3(BJ)": -3.6, "rev-vdW-DF2": -1.3, "RPBE": null, "ωB97M-V on a cluster": -3.2}, "spread_in_decades": 4.1}, {"celsius": 250, "log10_per_second": {"r²SCAN+rVV10": 3.8, "CCSD(T) on a cluster": 1.5, "HSE06-D3(BJ)": 2.5, "rev-vdW-DF2": 3.8, "RPBE": null, "ωB97M-V on a cluster": 2.7}, "spread_in_decades": 2.3}]}, {"of": "Backwards from the path's end over the saddle. ", "rates": [{"celsius": 25, "log10_per_second": {"r²SCAN+rVV10": -2.5, "CCSD(T) on a cluster": -4.9, "HSE06-D3(BJ)": -2.8, "rev-vdW-DF2": -1.7, "RPBE": -7.6, "ωB97M-V on a cluster": -2.8}, "spread_in_decades": 3.2}, {"celsius": 250, "log10_per_second": {"r²SCAN+rVV10": 3.4, "CCSD(T) on a cluster": 2.0, "HSE06-D3(BJ)": 3.2, "rev-vdW-DF2": 3.9, "RPBE": 0.5, "ωB97M-V on a cluster": 3.3}, "spread_in_decades": 1.9}, {"celsius": 600, "log10_per_second": {"r²SCAN+rVV10": 6.6, "CCSD(T) on a cluster": 5.7, "HSE06-D3(BJ)": 6.5, "rev-vdW-DF2": 6.8, "RPBE": 4.8, "ωB97M-V on a cluster": 6.5}, "spread_in_decades": 1.1}]}]}, "states": {"about": "All of these are r²SCAN+rVV10's, unless a key names another method. An atom's number is its place in the cell, and a bonded neighbour is any atom within about 1.3 times the sum of the covalent radii, which at a saddle can be a mere contact. Energies count from the surface before the step, with any arriving gas far away. An imaginary wavenumber is from DFT's curvature along a direction that the optimiser's model gave, so its size is roughly a lower limit. Stiff vibrations are the harmonic ones above 1300 cm⁻¹, of the atoms around the reacting bonds alone. A slab's gap and edges are those of the whole thin slab at its k-points, surface states and underside included, so they aren't the material's own. Where a molecule has no bound empty level, its LUMO is a state of its box. The dipole is the whole cell's, and is positive where its positive end is on top. Bader's charges are from VASP's smooth valence density, in basins that critic2 found, and in tests lay up to 0.23 e from those of our DFT code (about 6% of Si's, and 10% of H's). ", "in_order": [{"state": "the surface before the step", "is": "a minimum", "lengths_Å": {"Si64–O83": 1.61}, "bonded_neighbours_Å": {"Si64": "F129 1.56, F127 1.57, O83 1.61, O120 1.61", "O83": "Si64 1.61, Si90 1.61"}, "bader_charges_e": {"Si64": 3.27, "O83": -1.61}, "gap_eV": {"r²SCAN+rVV10": 6.34, "HSE06-D3(BJ)": 7.52}, "band_edges_from_the_vacuum_eV": {"r²SCAN+rVV10": {"highest_filled": -8.85, "lowest_empty": -2.51}, "HSE06-D3(BJ)": {"highest_filled": -9.76, "lowest_empty": -2.25}}, "dipole_e_Å": -0.56, "angles_deg": {"Si64–O83–Si90": 128}}, {"state": "the arriving gas", "is": "a molecule of HF", "lengths_Å": {"F131–H132": 0.92}, "stiff_vibrations_per_cm": [4055], "bonded_neighbours_Å": {"F131": "H132 0.92", "H132": "F131 0.92"}, "bader_charges_e": {"F131": -0.77, "H132": 0.77}, "homo_lumo_gap_eV": {"r²SCAN+rVV10": 9.72, "HSE06-D3(BJ)": 10.73}}, {"state": "the path's start", "is": "a minimum", "energy_eV": -0.28, "lengths_Å": {"Si64–F131": 3.53, "O83–H132": 2.66, "F131–H132": 0.93, "Si64–O83": 1.61}, "stiff_vibrations_per_cm": [3833], "bonded_neighbours_Å": {"Si64": "F129 1.56, F127 1.57, O83 1.61, O120 1.62", "O83": "Si90 1.61, Si64 1.61", "F131": "H132 0.93", "H132": "F131 0.93"}, "bader_charges_e": {"Si64": 3.28, "O83": -1.61, "F131": -0.81, "H132": 0.79, "sum over the atoms from the gas": -0.02}, "gap_eV": {"r²SCAN+rVV10": 6.37, "HSE06-D3(BJ)": 7.55}, "dipole_e_Å": -0.86}, {"state": "the saddle", "is": "a saddle", "energy_eV": 0.51, "lengths_Å": {"Si64–F131": 1.87, "O83–H132": 1.23, "F131–H132": 1.14, "Si64–O83": 1.81}, "angles_deg": {"H132–F131–Si64": 79, "O83–Si64–F131": 72, "F131–H132–O83": 130, "Si64–O83–H132": 79}, "imaginary_wavenumber_per_cm": 651, "stiff_vibrations_per_cm": [1925], "bonded_neighbours_Å": {"Si64": "F129 1.60, F127 1.60, F131 1.87, O120 1.69, O83 1.81, O71 2.06", "O83": "H132 1.23, Si90 1.61, Si64 1.81", "F131": "H132 1.14, Si64 1.87", "H132": "F131 1.14, O83 1.23"}, "bader_charges_e": {"Si64": 3.29, "O83": -1.56, "F131": -0.79, "H132": 0.71, "sum over the atoms from the gas": -0.08}, "gap_eV": {"r²SCAN+rVV10": 6.36, "HSE06-D3(BJ)": 7.57}, "dipole_e_Å": -0.88, "other_bonds_since_the_reactants": "Si64–O71 formed"}, {"state": "the path's end", "is": "a minimum", "energy_eV": -0.41, "lengths_Å": {"Si64–F131": 1.56, "O83–H132": 0.96, "F131–H132": 3.04, "Si64–O83": 2.86}, "stiff_vibrations_per_cm": [3775], "bonded_neighbours_Å": {"Si64": "F127 1.56, F131 1.56, F129 1.57, O120 1.62", "O83": "H132 0.96, Si90 1.62", "F131": "Si64 1.56", "H132": "O83 0.96"}, "bader_charges_e": {"Si64": 3.28, "O83": -1.47, "F131": -0.83, "H132": 0.69, "sum over the atoms from the gas": -0.14}, "gap_eV": {"r²SCAN+rVV10": 6.28, "HSE06-D3(BJ)": 7.47}, "dipole_e_Å": -0.49}]}, "structures": {"about": "Positions in Å of the reacting groups and the atoms that hold them, with the vacuum along +z. The minima and saddles are r²SCAN+rVV10's. The slab is periodic in its plane, so two bonded atoms may be printed a cell apart.", "the path's start": "Si64 -1.52 2.84 15.18; O71 -0.29 4.53 13.37; O83 -2.71 3.63 14.42; Si90 -3.84 3.03 13.45; O120 -0.79 1.94 14.05; F127 -2.13 1.85 16.23; F129 -0.56 3.78 15.96; F131 -2.91 5.92 16.20; H132 -2.57 6.12 15.35", "the saddle": "Si64 -1.11 3.33 15.09; O71 -0.54 4.53 13.51; O83 -2.73 3.71 14.39; Si90 -3.85 3.03 13.45; O120 -0.82 2.11 13.97; F127 -1.71 2.47 16.29; F129 0.34 3.65 15.67; F131 -1.71 4.95 15.82; H132 -2.59 4.66 15.15", "the path's end": "Si64 -1.12 1.97 15.69; O71 -0.16 4.59 13.68; O83 -2.76 3.79 14.22; Si90 -3.92 3.08 13.35; O120 -0.81 1.90 14.10; F127 -2.58 1.53 16.03; F129 -0.15 0.95 16.39; F131 -0.84 3.37 16.30; H132 -2.87 4.71 14.49"}, "notes_on_the_results": {"doubts": ["Its highest filled level lies at its back."]}, "run_times": ["search for the lowest product with the learned potential PET-MAD and D3(BJ), 3 runs (128 to 132 atoms): 300 to 511 s each on 16 vCPUs (AMD EPYC, Intel Xeon).", "relaxations with the learned potential PET-MAD and D3(BJ), 2 runs (128 to 130 atoms): 49 to 226 s each on 8 vCPUs (AMD EPYC, Intel Xeon).", "search for the step's paths with the learned potential PET-MAD and D3(BJ) (132 atoms): 1,141 s on 16 vCPUs (AMD EPYC).", "starts for a second search with the learned potential PET-MAD and D3(BJ) (132 atoms): 433 s on 8 vCPUs (AMD EPYC).", "searches for saddles and their ends with a learned potential, and not DFT (132 atoms): 16 s on one shared H100.", "single points on a second search's paths with the learned potential PET-MAD and D3(BJ) (132 atoms): 113 s on 4 vCPUs (AMD EPYC).", "first guesses at the step's saddles with the learned potential PET-MAD and D3(BJ) (132 atoms): 440 s on 16 vCPUs (AMD EPYC).", "relaxations with a learned potential, and not DFT (132 atoms): 56 s on one shared H100.", "checks of the proposed structures with the learned potential PET-MAD and D3(BJ) (132 atoms): 40 s on 8 vCPUs (AMD EPYC).", "single points of a molecule or a capped cluster in HSE06-D3(BJ), ωB97M-V, r²SCAN+rVV10, in a triple-zeta basis, in PySCF, 5 runs (2 to 18 atoms): 10 to 189 s each on 8 vCPUs (AMD EPYC).", "CCSD(T) of a molecule or a capped cluster in a triple-zeta basis, with MP2 in a quadruple-zeta one, in PySCF, 4 runs (16 to 18 atoms): 381 to 923 s each on 16 vCPUs (AMD EPYC).", "CCSD(T) of a molecule or a capped cluster in a triple-zeta basis, with MP2 in a quadruple-zeta one, in PySCF (2 atoms): 10 s on 8 vCPUs (AMD EPYC)."]}